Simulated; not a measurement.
{"formula": "Ge2SeS", "space_group": "Pmc2_1", "property": "point defect", "of": {"defect": "interstitial H"}, "method": {"name": "r²SCAN+rVV10 supercell at one k-point, searched from several starting structures in PBEsol, corrected for its size, and set against HSE06's band edges", "program": "VASP 6.6.1, with our DFT code for the band edges and the permittivity, and pydefect 0.10.1 for the correction", "known_error": "Hydrogen's levels were 0.07 eV from measured ones on average in eight semiconductors; formation energies were 0.5 eV off for Schottky and Frenkel pairs, nearly all in halides, and a like calculation of neutral oxygen vacancies was 0.8 eV off."}, "notes": ["Charges from +1 to −1 were calculated, in a supercell of 48 atoms whose images lie 9.7 Å apart. There, at one mean-value k-point, away from Γ, VASP relaxed twelve defect structures with PBEsol, and then, with r²SCAN+rVV10, the best at each charge that the defect held. A relaxation stops, often at its first step in the second functional, once it is predicted to gain under 4 meV more in the first or 8 meV in the second, and that gain is counted. One that runs out of steps may have up to 50 meV left. The size correction (after Kumagai and Oba) uses a static permittivity of 17 to 22 by axis.", "H₂ is taken as no richer than at 1000 K and 1 bar, and all else is at 0 K. Steam and hydrogen's other gaseous compounds are counted only as solids at 0 K, so in a crystal that hydrogen reduces easily the true formation energy is higher.", "Only its likeliest places were calculated, so a lower one may have been missed. Only the nearest neighbours are listed, so longer bonds may be left out.", "The remaining notes are on the crystal's structure and ground state.", "The gap in r²SCAN+rVV10 is typically 20 to 30% too narrow, by our tests."], "caution": "Some of these results are doubtful; see the notes after them.", "structure": {"cell": {"a": 3.703, "b": 4.499, "c": 10.748}, "sites": [["Ge", "2a", 0, 0.1086, 0], ["Ge", "2b", 0.5, 0.3558, 0.2485], ["Se", "2a", 0, 0.2617, 0.7685], ["S", "2b", 0.5, 0.2392, 0.4682]], "relaxed_in": "r²SCAN+rVV10", "starting_structure": "a calculated one from the Materials Project"}, "values": {"host_band_gap_eV": 1.55, "stable_charges": [1, -1], "further_charges_may_be_stable": true, "transition_levels": [{"charges": "+1/-1", "above_valence_band_eV": 0.77, "below_conduction_band_eV": 0.79}], "formation_energy_with_fermi_level_at_valence_band_top_eV": {"+1": 0.85, "-1": 2.38}, "formation_energy_with_fermi_level_in_mid_gap_eV": 1.61, "growth_for_these_energies": {"favours_the_defect": "most", "chemical_potentials_from_elements_at_0_K_eV": {"H": -0.71}, "in_equilibrium_with": ["H₂ gas at 1000 K and 1 bar"]}}, "ground_state": {"method": "r²SCAN+rVV10", "program": "our DFT code", "energy_above_hull_meV_per_atom": 31, "magnetic_order": "none"}, "notes_on_the_results": {"notes": ["Aligned by the mean electrostatic potential, HSE06's valence-band top lies 0.11 eV below r²SCAN+rVV10's, and its conduction-band bottom 0.21 eV above r²SCAN+rVV10's, whose gap is 1.24 eV with the supercell's settings. Unless it is said below, a deep level stays put while those edges move, so its depth changes by that edge's shift.", "The level (+1/−1) is where those two charges cross, but the charge 0 may be stable between them, since not every starting structure settled in the search for a distortion that traps its hole. The charge of +1 may not be stable at all, since the state at a charge of 0 may lie lower.", "At a charge of +1, it has 1 S at 1.34 Å, and one Ge atom has moved 0.8 Å away from it. At a charge of −1, it has 2 Ge at 1.77 Å.", "Not every starting structure settled in the search for a distortion that traps a hole at a charge of −1, so a lower state at a charge of 0 may have been missed.", "These further numbers aren't settled. With a calculated band mass of 1.3 free-electron masses, a hydrogen-like model would bind the hole at a charge of 0 by roughly 0.048 eV."]}, "run_times": {"this_property": ["Our DFT code, r²SCAN single point, 2 runs (8 atoms): 10 s (60 k-points) and 10 s (210 k-points) on 4 vCPUs (Intel Xeon 6975P-C).", "Our DFT code, r²SCAN single point with band energies, 5 runs (8 atoms): from 6 s (60 k-points, bands at 10 k-points) to 17 s (60 k-points, bands at 84 k-points) on 4 vCPUs, summing to 50 s.", "Our DFT code, HSE06 single point with band energies (8 atoms, 96 k-points, bands at 4 k-points): 69 s on 16 vCPUs (AMD EPYC).", "Our DFT code, r²SCAN DFPT Γ-point phonons, permittivity and Born charges with their ground state (8 atoms, 120 k-points, 360-point k-mesh for the density and further k-points of its own for the field's response): 1.8 min on 16 vCPUs (AMD EPYC).", "pydefect, finite-size charge corrections, 12 runs: 2 s each on 4 vCPUs (AMD EPYC), summing to 24 s.", "Its runs, timed or not, include those on the perfect crystal, and any on an element, but not those behind its hull of competing phases."]}}